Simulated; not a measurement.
{"formula": "La2Ni3ZnSi4", "space_group": "P-4m2", "property": "plasma frequency and Fermi velocity", "method": {"name": "r²SCAN", "program": "The DFT code and BoltzTraP2 26.3.1", "known_error": "In our tests on 28 metals, its plasma frequencies missed the measured ones by 13% in the median and were mostly too high, most of all in the magnets Fe and FeSn, at 1.7 and 2.6 times the measured."}, "notes": ["BoltzTraP2 interpolated the bands from 135 irreducible k-points. The sums over the Fermi surface are at 300 K, without spin–orbit coupling. The plasma frequency is Drude's, unscreened. All electrons are taken to have one mean free path λ, which isn't calculated. Correlations that make electrons heavier are left out."], "structure": {"cell": {"a": 4.105, "c": 9.817}, "sites": [["La", "2g", 0, 0.5, 0.2555], ["Ni", "1a", 0, 0, 0], ["Ni", "2g", 0, 0.5, 0.6166], ["Zn", "1b", 0.5, 0.5, 0], ["Si", "1c", 0.5, 0.5, 0.5], ["Si", "1d", 0, 0, 0.5], ["Si", "2g", 0, 0.5, 0.8624]], "relaxed_in": "r²SCAN", "starting_structure": "a calculated one from the Alexandria database"}, "values": {"plasma_frequency_eV": 4.36, "rms_fermi_velocity_1e5_m_per_s": 5.58, "resistivity_times_mean_free_path_1e-16_ohm_m2": 14.9, "lowest_plasma_frequency_eV": 2.64, "highest_plasma_frequency_eV": 5.01, "resistivity_times_mean_free_path_along_best_axis_1e-16_ohm_m2": 11.4, "resistivity_times_mean_free_path_along_worst_axis_1e-16_ohm_m2": 39.1}, "ground_state": {"method": "r²SCAN", "program": "dft", "energy_above_hull_meV_per_atom": 4, "magnetic_order": "none"}, "notes_on_the_results": {"notes": ["The plasma frequency is 5.01 eV in the ab plane and 2.64 along c, with a root mean square of 4.36. On their own k-mesh, these sums have 0.39 states per eV and atom at the Fermi level.", "The resistivity times λ is 11.4 × 10⁻¹⁶ Ω m² in the ab plane and 39.1 along c, with a harmonic mean of 14.9."]}, "run_times": {"this_property": ["r²SCAN single point with band energies (10 atoms, 256 k-points, bands at 56 k-points): 39 s on 4 vCPUs (AMD EPYC).", "r²SCAN single point with band energies, 2 runs (10 atoms, 256 k-points): 18 s (bands at 135 k-points) and 31 s (bands at 320 k-points) on 16 vCPUs (AMD EPYC).", "BoltzTraP2, band interpolation and Boltzmann transport, 2 runs (10 atoms, 5 bands): 4 s (135 irreducible k-points) and 5 s (56 irreducible k-points) on 4 vCPUs (AMD EPYC).", "Together these used 16 vCPU-minutes."]}}